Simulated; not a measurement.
{"formula": "Ce5Si3", "space_group": "I4/mcm", "property": "a calculation that gave no result", "of": {"calculation": "magnetocrystalline anisotropy", "settings": {"functional": "r2SCAN", "self-consistent": false}}, "method": {"name": "magnetocrystalline anisotropy, for the crystal as relaxed in r²SCAN", "program": "dft"}, "notes": ["The remaining notes are on the crystal's structure and ground state.", "r²SCAN leaves the 4f electron of trivalent Ce at the Fermi level, which can make an insulator a metal. A partly filled 4f shell has several states in r²SCAN, and a calculation can end in one that is up to 0.1 eV per atom above the lowest.", "r²SCAN can give a metal moments that are too large, or that the real one lacks, and can choose the wrong order."], "caution": "The crystal's structure or ground state is in some doubt; see the notes after the results.", "structure": {"cell": {"a": 7.852, "c": 12.971}, "sites": [["Ce", "4c", 0, 0, 0], ["Ce", "16l", 0.1822, 0.6822, 0.1528], ["Si", "4a", 0, 0, 0.25], ["Si", "8h", 0.3882, 0.8882, 0]], "relaxed_in": "r²SCAN", "starting_structure": "a calculated one from the Materials Project"}, "ground_state": {"method": "r²SCAN", "program": "dft", "energy_above_hull_meV_per_atom": 0, "magnetic_order": "ferromagnetic"}, "notes_on_the_results": {"notes": ["The anisotropy is not settled, since the spins' response to spin–orbit coupling could not be solved.", "The remaining notes are on the crystal's structure and ground state.", "Learned potentials relaxed some other structures of this formula and put them higher, and DFT didn't calculate them, so one may still be lower."]}, "run_times": {"this_calculation": ["r²SCAN single point with force-theorem magnetic anisotropy, stopped by an error (16 atoms, 5×5×5 k-mesh, spin-polarised): 87 s on 16 vCPUs (AMD EPYC)."]}}